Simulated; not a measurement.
{"formula": "Mg14NiAlO16", "space_group": "Pmmm", "property": "effective masses", "method": {"name": "r²SCAN+U without spin–orbit coupling or phonons, as the bare bands' conductivity masses, averaged over each edge's carriers at 300 K", "program": "The DFT code and BoltzTraP2 26.3.1"}, "notes": ["A carrier's mass is the harmonic mean over directions.", "The distance to the next band is the least at one k-point, among the states within 0.1 eV of the edge.", "The moments are held in their order, which a real crystal may have lost at 300 K. Another order, even of nearly the same energy, can halve or double a heavy mass.", "Values are capped at 50 mₑ. A heavier mass is only rough, and the interpolation's noise can make it far too light.", "The calculated cell is nearly 32 copies of a smaller one. That folds the bands, so the next band can be the same one, brought from another wavevector.", "These masses can depend strongly on the U, and with the same U two codes differed by a quarter in one of our tests. Real carriers in such a crystal may hop as small polarons, which are left out.", "The remaining notes are on the crystal's structure and ground state.", "In our tests on oxides, the gap in r²SCAN with a U missed measured ones by 0.5 eV on average, and was about as often too wide as too narrow.", "r²SCAN+U can choose the wrong magnetic order, or give one to a crystal that really has none."], "caution": "Some of these results are doubtful; see the notes after them.", "structure": {"cell": {"a": 4.169, "b": 8.341, "c": 8.534}, "sites": [["Mg", "1a", 0, 0, 0], ["Mg", "1c", 0, 0, 0.5], ["Mg", "2o", 0.5, 0.2537, 0], ["Mg", "2p", 0.5, 0.25, 0.5], ["Mg", "2s", 0.5, 0, 0.2481], ["Mg", "2t", 0.5, 0.5, 0.245], ["Mg", "4u", 0, 0.2534, 0.2458], ["Ni", "1e", 0, 0.5, 0], ["Al", "1g", 0, 0.5, 0.5], ["O", "1b", 0.5, 0, 0], ["O", "1d", 0.5, 0, 0.5], ["O", "1f", 0.5, 0.5, 0], ["O", "1h", 0.5, 0.5, 0.5], ["O", "2m", 0, 0.2439, 0], ["O", "2n", 0, 0.2606, 0.5], ["O", "2q", 0, 0, 0.254], ["O", "2r", 0, 0.5, 0.2883], ["O", "4v", 0.5, 0.2512, 0.2504]], "relaxed_in": "r²SCAN+U (U = 2.4 eV on Ni)", "starting_structure": "a calculated one from the Materials Project"}, "values": {"electron_mass_mₑ": 0.39, "electron_masses_by_direction_mₑ": {"along a": 0.37, "along b": 0.38, "along c": 0.41}, "electron_density_of_states_mass_mₑ": 0.38, "effective_density_of_conduction_states_at_300_K_per_cm3": 5.9e+18, "distance_to_the_next_conduction_band_of_its_spin_eV": 1.6, "hole_mass_mₑ": 47, "hole_masses_by_direction_mₑ": {"along c": 21, "along a": "over 50", "along b": "over 50"}, "hole_density_of_states_mass_mₑ": 13, "effective_density_of_valence_states_at_300_K_per_cm3": 1.2e+21, "distance_to_the_next_valence_band_of_its_spin_eV": 0.83}, "ground_state": {"method": "r²SCAN+U", "program": "dft", "energy_above_hull_meV_per_atom": 69, "magnetic_order": "antiferromagnetic"}, "notes_on_the_results": {"notes": ["Holes: 20.6 mₑ along c, 66 along a and 1900 along b, with a harmonic mean of 46.7. Their density-of-states mass, with all bands and valleys, is 13.4 mₑ. At the edge's own wavevector, the next band of its spin lies 0.87 eV lower. Among the states within 0.1 eV of the edge, that vertical distance falls to about 0.83 eV.", "The remaining notes are on the crystal's structure and ground state.", "The lowest calculated mixture of competing phases rests on the fitted energy of Ni, with which that metal's compounds are usually off by 0.1 eV for each of its atoms, and seldom by over 0.3. Alloys and other metal-rich compounds of Ni are left out in r²SCAN+U, and one of them might lower the mixture."], "on_the_method": {"known_error": "We have no test on magnets or on bands as narrow as its holes', whose masses depend strongly on the functional and the U, and whose real carriers often hop as small polarons."}}, "run_times": {"this_property": ["r²SCAN+U single point with band energies, 6 runs (64 atoms, 96 k-points, spin-polarised): from 50 s (bands at 24 k-points) to 7.8 min (bands at 320 k-points) on 16 vCPUs (AMD EPYC), summing to 21 min.", "BoltzTraP2, band interpolation and Boltzmann transport (64 atoms, 4 bands, 186 irreducible k-points): 5 s on 4 vCPUs (AMD EPYC).", "Together these used 5.7 vCPU-hours."]}}